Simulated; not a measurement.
{"formula": "Y5MgIn3", "space_group": "P6_3/mcm", "property": "magnetic moments under pressure", "method": {"name": "r²SCAN, from cells of slightly less and more volume with the shape and atoms relaxed, at 0 K", "program": "dft", "known_error": "In our tests of r²SCAN on three strongly magnetic metals, the net moment's fall with pressure was within 12% of the measured one in two of them, but three times too small in YFe₂, and in 29 crystals whose d ln m/d ln V was 1 or more, another meta-GGA found no magnetic order in half, and typically differed by a factor of two in the rest."}, "caution": "The crystal's structure or ground state is in some doubt; see the notes after the results.", "structure": {"cell": {"a": 9.284, "c": 6.649}, "sites": [["Y", "4d", "1/3", "2/3", 0], ["Y", "6g", 0.3004, 0, 0.25], ["Mg", "2b", 0, 0, 0], ["In", "6g", 0.6395, 0, 0.25]], "relaxed_in": "r²SCAN", "starting_structure": "a calculated one from the Open Quantum Materials Database"}, "values": {"log_moment_slope_with_log_volume": -0.95, "hydrostatic_bulk_modulus_GPa": 56.4}, "ground_state": {"method": "r²SCAN", "program": "dft", "energy_above_hull_meV_per_atom": 9, "magnetic_order": "ferromagnetic", "kind_of_order_is_decided_in_this_method": false}, "notes_on_the_results": {"notes": ["With 2% less and more volume (steps of 0.02 in ln V), and the shape and atoms relaxed, in the same magnetic order, the pressure changes by +1.17 and −1.08 GPa, which is a bulk modulus of 56.4 GPa. Each 1% of volume changes a by 0.29% and c by 0.41%.", "The integral of the spin density's size, which is 0.15 μB per atom, changes by +1.98% when squeezed and by −1.83% when stretched, so d ln m/d ln V is −0.95. The net moment changes by +0.028 and −0.025 μB per formula unit.", "The remaining notes are on the crystal's structure and ground state.", "The magnetic order is undecided, since the lowest states are too close to rank with confidence. DFT often gives a metal weak moments that the real one lacks, so this one's may not be real."]}, "run_times": {"this_property": ["r²SCAN relaxation in a fixed cell, 5 runs (18 atoms, 216 k-points, spin-polarised): from 29 s (1 step) to 62 s (3 steps) on 16 vCPUs (AMD EPYC), summing to 3.8 min."]}}